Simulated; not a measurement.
{"formula": "SrCaSn", "space_group": "Pnma", "property": "infrared spectrum", "method": {"name": "r²SCAN, from the harmonic vibrations at Γ and the Born charges", "program": "dft", "known_error": "In our tests of r²SCAN on 200 measured infrared and Raman lines of 41 crystals, half of the frequencies were within 1.6% and nine in ten within 7%, soft ones worst, but no intensity was compared with a measurement."}, "notes": ["By symmetry, the optical modes are 6Ag + 3B1g + 6B2g + 3B3g, seen in Raman spectra alone; 5B1u + 2B2u + 5B3u, seen in infrared spectra alone; and 3Au, seen in neither.", "The lines are at their harmonic, transverse frequencies. Stability away from Γ wasn't calculated. Intensities are areas, averaged over directions and for a mole of the formula as it's written. A relative one has the largest as 100, and is null where symmetry forbids the line. Brackets give the direction of the field that is absorbed. Only the main shares of the kinetic energy are given.", "The values leave out spin–orbit coupling."], "caution": "Some of these results are doubtful; see the notes after them.", "structure": {"cell": {"a": 8.455, "b": 5.17, "c": 9.609}, "sites": [["Sr", "4c", 0.0211, 0.25, 0.1821], ["Ca", "4c", 0.1488, 0.25, 0.5714], ["Sn", "4c", 0.2652, 0.25, 0.8916]], "relaxed_in": "r²SCAN", "starting_structure": "a measured one from the Crystallography Open Database"}, "values": {"infrared_active_lines": 12, "strongest_line_cm-1": 93, "its_intensity_km_per_mol": 154, "total_intensity_km_per_mol": 745, "highest_polar_longitudinal_frequency_cm-1": 192, "lines": [{"frequency_cm-1": 64, "symmetry": "Ag", "relative_intensity": null, "raman_active": true, "kinetic_energy": "Sn 59%, Sr 33%"}, {"frequency_cm-1": 64, "symmetry": "Au", "relative_intensity": null, "raman_active": false, "kinetic_energy": "Sn 68%, Sr 23%"}, {"frequency_cm-1": 69, "symmetry": "B1u (∥ c)", "relative_intensity": 5, "raman_active": false, "kinetic_energy": "Sn 59%, Sr 22%, Ca 19%"}, {"frequency_cm-1": 70, "symmetry": "B3u (∥ a)", "relative_intensity": 6, "raman_active": false, "kinetic_energy": "Sr 81%, Sn 15%"}, {"frequency_cm-1": 77, "symmetry": "B3g", "relative_intensity": null, "raman_active": true, "kinetic_energy": "Sn 75%, Sr 17%"}, {"frequency_cm-1": 78, "symmetry": "B1g", "relative_intensity": null, "raman_active": true, "kinetic_energy": "Sr 68%, Sn 22%"}, {"frequency_cm-1": 79, "symmetry": "Ag", "relative_intensity": null, "raman_active": true, "kinetic_energy": "Sr 62%, Sn 37%"}, {"frequency_cm-1": 81, "symmetry": "Au", "relative_intensity": null, "raman_active": false, "kinetic_energy": "Sr 77%, Sn 19%"}, {"frequency_cm-1": 86, "symmetry": "B1g", "relative_intensity": null, "raman_active": true, "kinetic_energy": "Sn 71%, Sr 28%"}, {"frequency_cm-1": 87, "symmetry": "Ag", "relative_intensity": null, "raman_active": true, "kinetic_energy": "Sr 57%, Sn 30%"}, {"frequency_cm-1": 87, "symmetry": "B3g", "relative_intensity": null, "raman_active": true, "kinetic_energy": "Sr 83%, Sn 16%"}, {"frequency_cm-1": 89, "symmetry": "B2g", "relative_intensity": null, "raman_active": true, "kinetic_energy": "Sr 87%"}, {"frequency_cm-1": 93, "symmetry": "B2u (∥ b)", "relative_intensity": 100, "raman_active": false, "kinetic_energy": "Sr 61%, Sn 38%"}, {"frequency_cm-1": 94, "symmetry": "B1u (∥ c)", "relative_intensity": 63, "raman_active": false, "kinetic_energy": "Sr 51%, Sn 47%"}, {"frequency_cm-1": 94, "symmetry": "B2g", "relative_intensity": null, "raman_active": true, "kinetic_energy": "Sn 83%"}, {"frequency_cm-1": 95, "symmetry": "Ag", "relative_intensity": null, "raman_active": true, "kinetic_energy": "Sn 58%, Sr 34%"}, {"frequency_cm-1": 96, "symmetry": "B3u (∥ a)", "relative_intensity": 80, "raman_active": false, "kinetic_energy": "Sr 58%, Sn 40%"}, {"frequency_cm-1": 99, "symmetry": "B2g", "relative_intensity": null, "raman_active": true, "kinetic_energy": "Sn 50%, Sr 49%"}, {"frequency_cm-1": 109, "symmetry": "B3u (∥ a)", "relative_intensity": 14, "raman_active": false, "kinetic_energy": "Sn 78%"}, {"frequency_cm-1": 112, "symmetry": "B1u (∥ c)", "relative_intensity": 28, "raman_active": false, "kinetic_energy": "Sr 61%, Sn 29%"}, {"frequency_cm-1": 117, "symmetry": "B2g", "relative_intensity": null, "raman_active": true, "kinetic_energy": "Sn 59%, Sr 38%"}, {"frequency_cm-1": 148, "symmetry": "B3u (∥ a)", "relative_intensity": 51, "raman_active": false, "kinetic_energy": "Ca 81%, Sn 16%"}, {"frequency_cm-1": 153, "symmetry": "B2g", "relative_intensity": null, "raman_active": true, "kinetic_energy": "Ca 97%"}, {"frequency_cm-1": 159, "symmetry": "B1u (∥ c)", "relative_intensity": 12, "raman_active": false, "kinetic_energy": "Ca 71%, Sr 25%"}, {"frequency_cm-1": 163, "symmetry": "Ag", "relative_intensity": null, "raman_active": true, "kinetic_energy": "Ca 83%"}, {"frequency_cm-1": 173, "symmetry": "B2u (∥ b)", "relative_intensity": 63, "raman_active": false, "kinetic_energy": "Ca 83%"}, {"frequency_cm-1": 174, "symmetry": "Au", "relative_intensity": null, "raman_active": false, "kinetic_energy": "Ca 86%"}, {"frequency_cm-1": 176, "symmetry": "Ag", "relative_intensity": null, "raman_active": true, "kinetic_energy": "Ca 87%"}, {"frequency_cm-1": 180, "symmetry": "B1u (∥ c)", "relative_intensity": 55, "raman_active": false, "kinetic_energy": "Ca 83%"}, {"frequency_cm-1": 181, "symmetry": "B3u (∥ a)", "relative_intensity": 6, "raman_active": false, "kinetic_energy": "Ca 90%"}, {"frequency_cm-1": 182, "symmetry": "B3g", "relative_intensity": null, "raman_active": true, "kinetic_energy": "Ca 91%"}, {"frequency_cm-1": 189, "symmetry": "B1g", "relative_intensity": null, "raman_active": true, "kinetic_energy": "Ca 89%"}, {"frequency_cm-1": 189, "symmetry": "B2g", "relative_intensity": null, "raman_active": true, "kinetic_energy": "Ca 87%"}]}, "ground_state": {"method": "r²SCAN", "program": "dft", "energy_above_hull_meV_per_atom": 0, "magnetic_order": "none"}, "notes_on_the_results": {"notes": ["The second strongest line, at 96 cm⁻¹, is 80% as strong as the strongest, so a small error could make them change places.", "The Born charges, as means over directions and each element's atoms, are 2.22 for Sr, 1.68 for Ca and −3.90 for Sn.", "The remaining notes are on the crystal's structure and ground state.", "At its size, the gap in r²SCAN is typically 20 to 40% too narrow, by our tests, and can be under half the real one."]}, "run_times": {"this_property": ["r²SCAN DFPT Γ-point phonons, permittivity and Born charges with their ground state (12 atoms, 90 k-points, further k-points of its own for the field's response): 2.3 min on 16 vCPUs (AMD EPYC)."]}}